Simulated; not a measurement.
{"formula": "HfMoP", "space_group": "P-62m", "property": "Raman spectrum", "method": {"name": "harmonic modes at Γ, from force constants by perturbation theory in r²SCAN", "program": "The DFT code, with our own scripts for the modes and their symmetries", "known_error": "In our tests on 8 metals, half of 23 measured Raman lines were met within 2.1%, but three were 13 to 15% off."}, "notes": ["Only a few kinds of bond are examined in naming a mode's motion, so it may also stretch others.", "The lines' areas aren't calculated.", "The k-points can move a metal's low modes far: in our tests a denser mesh raised one by half in one metal, and made a large imaginary one real in another.", "The values leave out spin–orbit coupling."], "caution": "Some of these results are doubtful; see the notes after them.", "values": {"lines_allowed_by_symmetry": 10, "strongest_line_cm-1": null, "strongest_line_percent_of_area": null, "strongest_line_efficiency_1e-9_per_cm_per_sr": null, "total_efficiency_1e-9_per_cm_per_sr": null, "lines": [{"frequency_cm-1": 101, "symmetry": "E′", "kinetic_energy_and_motion": "Hf 89%"}, {"frequency_cm-1": 126, "symmetry": "E″", "kinetic_energy_and_motion": "Hf 100%"}, {"frequency_cm-1": 128, "symmetry": "A1′", "kinetic_energy_and_motion": "Hf 100%"}, {"frequency_cm-1": 182, "symmetry": "E′", "kinetic_energy_and_motion": "Mo 53%, Hf 43%"}, {"frequency_cm-1": 194, "symmetry": "E″", "kinetic_energy_and_motion": "Mo 100%"}, {"frequency_cm-1": 222, "symmetry": "E′", "kinetic_energy_and_motion": "Mo 83%, P 17%"}, {"frequency_cm-1": 275, "symmetry": "A1′", "kinetic_energy_and_motion": "Mo 100%"}, {"frequency_cm-1": 336, "symmetry": "E′", "kinetic_energy_and_motion": "P 90%; stretches Mo–P"}, {"frequency_cm-1": 347, "symmetry": "E′", "kinetic_energy_and_motion": "P 91%; stretches Mo–P"}, {"frequency_cm-1": 389, "symmetry": "E′", "kinetic_energy_and_motion": "P 84%; stretches Mo–P"}], "optical_modes_by_where_symmetry_allows_them": {"Raman": "2A1′ + 2E″", "infrared": "3A2″", "Raman and infrared": "6E′", "neither Raman nor infrared": "A1″ + 2A2′"}}, "structure": {"cell": {"a": 6.903, "c": 3.405}, "sites": [["Hf", "3f", 0.4027, 0, 0], ["Mo", "3g", 0.7471, 0, 0.5], ["P", "1a", 0, 0, 0], ["P", "2d", "1/3", "2/3", 0.5]], "relaxed_in": "r²SCAN", "starting_structure": "a calculated one from the Materials Project"}, "ground_state": {"method": "r²SCAN", "program": "dft", "energy_above_hull_meV_per_atom": 0, "magnetic_order": "none"}, "notes_on_the_results": {"notes": ["In r²SCAN the crystal has no gap, so any laser would be in resonance.", "A separate calculation of its harmonic spectrum, by frozen waves, found no imaginary mode at its own wavevectors."]}, "run_times": {"this_property": ["r²SCAN DFPT Γ-point phonons with their ground state (9 atoms, 735 k-points): 14 min on 16 vCPUs (AMD EPYC)."]}}